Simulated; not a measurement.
{"formula": "TiBe12", "space_group": "I4/mmm", "property": "the elastic constants, and the bulk, shear and Young's moduli", "method": {"name": "small strains, starting from the crystal as relaxed in r²SCAN+D4", "program": "our DFT code", "run_in": "r²SCAN+D4", "as_run": ["Our DFT code strained the relaxed crystal, in r²SCAN+D4."], "in_general": "The cell is strained slightly along each independent direction, its atoms are relaxed, and the elastic constants are read from the stresses, in the ground state's own method and magnetic order. The moduli are Hill's means for a dense polycrystal at 0 K. They say how a perfect crystal gives at first, and nothing of when it yields or breaks. Our DFT code, VASP or ABINIT gives the forces and stresses, and our own scripts fit the constants to them. Outside our DFT code they also relax the atoms, and they correct VASP's stress for its cutoff."}, "notes": ["Our DFT code strained the relaxed crystal, in r²SCAN+D4."], "structure": {"cell": {"a": 7.306, "c": 4.142}, "sites": [["Ti", "2a", 0, 0, 0], ["Be", "8f", 0.25, 0.25, 0.25], ["Be", "8i", 0.3512, 0, 0], ["Be", "8j", 0.2829, 0.5, 0]], "relaxed_in": "r²SCAN+D4", "starting_structure": "a calculated one from the Materials Project"}, "values": {"bulk_modulus_in_GPa": 130, "shear_modulus_in_GPa": 146, "Young's_modulus_in_GPa": 319}, "notes_on_the_results": {"notes": ["Elastic constants in GPa (atoms relaxed under strains of about 2%, x along a and y in the plane of a and b): C₁₁ = 375, C₁₂ = −6.3, C₁₃ = 31.4, C₃₃ = 312, C₄₄ = 139, C₆₆ = 125.", "A polycrystal, by Hill's mean: bulk modulus 130 GPa, shear modulus 146 GPa, Young's modulus 319 GPa, Poisson's ratio 0.09.", "A scan of these strained cells with the program dftd4 found no sharp step in D4."]}, "run_times": {"this_calculation": ["Our DFT code, r²SCAN+D4 relaxation in a fixed cell for the elastic constants, 5 runs (13 atoms, 16×16×16 k-mesh): from 10 s (2 steps) to 1.9 min (4 steps) on 16 vCPUs, summing to 5.0 min.", "dftd4, D4 dispersion coefficients under strain (13 atoms): 1 s on 4 vCPUs (AMD EPYC).", "Together these used 81 vCPU-minutes."]}}